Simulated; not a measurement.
{"formula": "LuVO4", "space_group": "I4_1/amd", "property": "the electronic and static permittivities, Born charges and optical vibrations at Γ", "method": {"name": "the dielectric response, starting from the crystal as relaxed in LDA", "program": "our DFT code", "run_in": "LDA", "as_run": ["Our DFT code calculated the response to a field and the vibrations at Γ by perturbation theory in LDA, for the relaxed crystal."], "by_quantity": ["birefringence: LDA, of the electrons alone, at long wavelengths; in size", "refractive index: LDA, of the electrons alone, at long wavelengths"], "in_general": "Perturbation theory gives the electronic permittivity and, except in most magnets, the Born charges. Where it can't take the ground state's functional, another stands in. Harmonic vibrations give the ions' part. Against measurements, r²SCAN's electronic permittivity was typically 5% off (HSE06's 2%), at worst 31% high or 66% low, and the top frequency 3%. Across 120 crystals, r²SCAN's static permittivity was typically 4% off below 20, and 21% above. Our DFT code gives the electrons' response and force constants. A repeat uses VASP. Our own scripts take slopes where runs give only forces or Berry phases, impose symmetry and sum rules, find the modes, and apply Gonze and Lee's formulas."}, "notes": ["Our DFT code calculated the response to a field and the vibrations at Γ by perturbation theory in LDA, for the relaxed crystal."], "structure": {"origin_choice": 2, "cell": {"a": 6.929, "c": 6.114}, "sites": [["Lu", "4a", 0, 0.75, 0.125], ["V", "4b", 0, 0.25, 0.375], ["O", "16h", 0, 0.062, 0.1979]], "relaxed_in": "LDA", "starting_structure": "a measured one from the Crystallography Open Database"}, "values": {"electronic_permittivity": 4.58, "static_permittivity": 11.4, "refractive_index": 2.14, "birefringence": 0.195, "lowest_optical_vibration_at_Γ_in_cm⁻¹": 85, "highest_vibration_at_Γ_without_the_longitudinal_shift_in_cm⁻¹": 929, "highest_vibration_at_Γ_with_the_longitudinal_shift_in_cm⁻¹": 977}, "notes_on_the_results": {"notes": ["Electronic permittivity ε∞, with the ions held: 4.30 in the plane of a and b and 5.14 along c, with a mean of 4.58. Well below the gap and above the vibrations, the mean gives a refractive index of 2.140, and the birefringence is 0.195, with the higher index for a field along c.", "Born charges in e, as means over directions: Lu +4.31, V +3.85 (principal values +3.39, +3.39 and +4.77), O −2.04 (principal values −3.89, −1.47 and −0.77).", "Static permittivity, with the ions free and the cell held: 9.40 in the plane of a and b and 15.4 along c, with a mean of 11.4. Of the 6.83 that the ions add to the mean, 2.83 comes from the vibration at 202 cm⁻¹ (kinetic energy 50% O, 37% Lu and 12% V), 1.64 from that at 184 cm⁻¹ (41% O, 31% V and 29% Lu) and 1.00 from that at 816 cm⁻¹ (69% O and 31% V). The polar vibrations' mean frequency, weighted by what each adds and taken over inverse squares, is 226 cm⁻¹.", "Optical vibrations at Γ, without the longitudinal shift, run from 85 to 929 cm⁻¹, and number 33. The lowest one's kinetic energy is 100% O, and the highest one's 100% O. With the field that a long polar wave brings, the highest frequency in any direction is 977 cm⁻¹, and that vibration's kinetic energy is 67% O and 33% V."]}, "run_times": {"this_calculation": ["Our DFT code, LDA DFPT Γ-point phonons, permittivity and Born charges with their ground state (12 atoms, 5×5×5 k-mesh, 5×5×5 k-mesh for the density and further k-points of its own for the field's response): 12 s on 16 vCPUs (AMD EPYC)."]}}